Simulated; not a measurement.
{"material": "Pm-3m TiTc(100) on Im-3m Nb(100)", "family": "joints between two conductors", "design": {"substrate": "Nb", "film": "TiTc", "fit": 1}, "method": "One abrupt interface between two stoichiometric slabs in vacuum, at 0 K, with the film strained to the substrate. Indices are on the axes of each space group's standard setting. Each crystal was relaxed beforehand in r²SCAN+rVV10 in VASP. The learned potential PET-MAD ranked its faces and endings, and with D3 chose the arrangement, and but for magnetic metals and some other magnets set the film's thinning and inner displacements and each slab's far face, which DFT holds as they are. r²SCAN+rVV10 in our DFT code (PAW, 480 eV, dipole correction) relaxed up to 6 Å on each side of the interface, and the same atoms of each slab alone, for up to three pairs of endings. The values are those of the pair with the highest work of separation less the cost of its two cuts, which is the potential's less what the bare slabs gain in DFT.", "check_against_measurements": {"summary": "The works were compared with published values for 30 pairs. The 6 pairs of solid elements, whose values rest on estimated surface energies, were 0.27 J/m² off (root mean square), but the 24 of a metal on a carbide, nitride or boride, mostly measured as liquid drops and then raised by 28% (the median by which the solid metals' calculated surface energies exceed their liquids' measured surface tensions), were 1.3 J/m² too high on average, and their differences hardly beat predicting none (1.15 against 1.26 J/m²). The work functions of 41 faces, nearly all of elements, were 0.31 eV off, and 0.11 eV too low on average. Works between other compounds, and the distance, are unchecked. About a fifth of the library was added after this comparison: most of its magnets, ordered alloys and semimetals, every crystal of over 24 atoms, and those with Pr, Nd or a noble gas.", "properties": {"work of separation": {"bar": "missed, with an error in a change of 1.18 J/m², against a bar of 0.45 and 1.44 for predicting no change", "least_change_taken_as_resolved": "1.45 J/m²"}, "contact potential": {"bar": "missed, with an error in a change of 0.41 eV, against a bar of 0.30 and 0.82 for predicting no change", "least_change_taken_as_resolved": "0.45 eV"}}}, "warnings": ["Nothing tests how far the two crystals would react in time, or whether this interface could be grown. Other faces, endings or oxygen contents can give very different values."], "substrate": {"formula": "Nb", "space_group": "Im-3m", "lattice_lengths_A": [3.294, 3.294, 3.294], "face": "(100)", "cells_in_the_ending": 1, "outer_planes_before_relaxing": "Nb, Nb at 1.6 Å", "bare_work_function_eV": 3.65}, "film": {"formula": "TiTc", "space_group": "Pm-3m", "lattice_lengths_A": [3.088, 3.088, 3.088], "face": "(100)", "cells_in_the_ending": 1, "outer_planes_before_relaxing": "Tc, Ti at 1.5 Å", "on_the_relaxed_bare_face": "each element's outermost atom lies at a depth of 0.0 Å for Tc and 1.5 Å for Ti", "note": "The lattice lengths are the unstrained crystal's, and the bare levels the strained film's.", "bare_work_function_eV": 4.21}, "fit": "9 cells of TiTc(100) on 8 of Nb(100), with [001] along [01-1], in 86.8 Å² and 128 atoms; the film is strained by +0.6% and +0.6% in the plane and −0.3% along its normal", "values": {"work_of_separation_J_per_m2": 5.28, "shortest_distance_across_A": 2.31, "contact_potential_eV": 0.56}, "standard_errors": {}, "definitions": {"work_of_separation_J_per_m2": "The energy to part the interface into two relaxed slabs, with the film still strained.", "shortest_distance_across_A": "The shortest distance between an atom of the substrate and one of the film.", "contact_potential_eV": "The film's work function less the substrate's, on the bare faces that join."}, "search": ["the learned potential PET-MAD, with D3's dispersion, relaxed 32 placings of 2 pairs of endings, and has a work of separation of 5.74 J/m² for this one", "TiTc ends, before relaxing and in one cell of its face, in Tc, Ti at 1.5 Å"], "other_endings": [], "bonding": "shortest distance across 2.31 Å (Tc–Nb, the film's atom first); contacts within 1.17 times their covalent radii and 0.7 Å of both atoms' shortest: Tc–Nb 33.4 per nm² at 2.31–3.40 Å, Ti–Nb 4.6 per nm² at 3.14 Å", "structure": {"cell_A": [[6.588, 6.588, 0.0], [-6.588, 6.588, 0.0], [0.0, 0.0, 35.84]], "symbols": "Nb Nb Nb Nb Nb Nb Nb Nb Nb Nb Nb Nb Nb Nb Nb Nb Nb Nb Nb Nb Nb Nb Nb Nb Nb Nb Nb Nb Nb Nb Nb Nb Nb Nb Nb Nb Nb Nb Nb Nb Nb Nb Nb Nb Nb Nb Nb Nb Nb Nb Nb Nb Nb Nb Nb Nb Ti Tc Ti Tc Ti Tc Ti Tc Ti Tc Ti Tc Ti Tc Ti Tc Ti Tc Ti Tc Ti Tc Ti Tc Ti Tc Ti Tc Ti Tc Ti Tc Ti Tc Ti Tc Ti Tc Ti Tc Ti Tc Ti Tc Ti Tc Ti Tc Ti Tc Ti Tc Ti Tc Ti Tc Ti Tc Ti Tc Ti Tc Ti Tc Ti Tc Ti Tc Ti Tc Ti Tc", "substrate_atoms": 56, "positions_from_the_learned_potential_A": [[-0.0, 3.29, 6.91], [-1.65, 4.94, 8.38], [-3.29, 3.29, 10.04], [-1.65, 4.94, 11.7], [-3.3, 3.3, 13.28], [-1.64, 5.08, 15.05], [-3.13, 3.16, 16.47], [-0.0, 6.58, 6.91], [-1.65, 8.23, 8.38], [-3.29, 6.59, 10.04], [-1.65, 8.24, 11.7], [-3.22, 6.66, 13.44], [-1.63, 8.24, 16.32], [-3.79, 6.08, 16.86], [-3.3, 6.58, 6.91], [-4.94, 8.23, 8.38], [0.0, 0.0, 10.04], [1.65, 1.65, 11.7], [-6.58, 6.59, 13.27], [-4.81, 8.24, 15.05], [-0.14, 0.15, 16.47], [-3.3, 9.88, 6.91], [1.65, 4.94, 8.38], [0.0, 3.29, 10.04], [1.65, 4.94, 11.7], [0.01, 3.3, 13.27], [1.65, 4.94, 14.69], [-0.13, 3.15, 16.47], [3.29, 6.58, 6.91], [1.65, 8.23, 8.38], [0.0, 6.59, 10.04], [1.65, 8.24, 11.7], [-0.07, 6.66, 13.44], [1.52, 8.24, 15.04], [0.53, 6.08, 16.86], [3.29, 9.88, 6.91], [1.65, 11.53, 8.38], [0.0, 9.88, 10.04], [1.65, 11.53, 11.7], [-0.07, 9.82, 13.44], [-4.94, 4.95, 14.69], [0.53, 10.4, 16.86], [-0.0, 9.88, 6.91], [-1.65, 11.53, 8.38], [3.29, 3.29, 10.04], [4.94, 4.94, 11.7], [-3.22, 9.82, 13.44], [-1.64, 11.41, 15.05], [2.8, 3.81, 16.86], [-0.0, 13.17, 6.91], [4.94, 8.23, 8.38], [3.29, 6.59, 10.04], [-1.65, 1.65, 11.7], [3.29, 6.59, 13.28], [-1.64, 1.65, 14.77], [3.45, 6.75, 16.47], [-1.62, 8.24, 28.93], [0.57, 8.24, 27.65], [-1.62, 8.24, 26.01], [0.57, 8.24, 24.53], [-1.63, 8.24, 22.95], [0.57, 8.24, 21.42], [-1.63, 8.24, 19.81], [0.59, 8.24, 18.21], [0.58, 10.43, 28.93], [-3.82, 3.85, 27.65], [0.57, 10.44, 26.01], [-3.82, 3.85, 24.53], [0.56, 10.43, 22.99], [-3.82, 3.84, 21.48], [0.52, 10.39, 19.97], [-3.89, 3.91, 18.57], [-3.82, 6.04, 28.93], [-1.62, 6.04, 27.65], [-3.82, 6.05, 26.01], [-1.62, 6.05, 24.53], [-3.82, 6.05, 22.99], [-1.63, 6.05, 21.42], [-3.78, 6.09, 19.97], [-1.63, 6.02, 18.21], [0.58, 6.04, 28.93], [2.77, 6.04, 27.65], [0.57, 6.05, 26.01], [2.77, 6.05, 24.53], [0.56, 6.05, 22.99], [2.77, 6.05, 21.48], [0.52, 6.09, 19.97], [2.7, 5.97, 18.57], [2.77, 8.24, 28.93], [-1.62, 1.65, 27.65], [2.77, 8.24, 26.01], [-1.62, 1.65, 24.53], [2.77, 8.24, 22.99], [-1.63, 1.65, 21.43], [2.77, 8.24, 19.92], [-1.63, 1.66, 18.24], [-1.62, 3.84, 28.93], [0.57, 3.85, 27.65], [-1.62, 3.85, 26.01], [0.57, 3.85, 24.53], [-1.63, 3.85, 22.99], [0.57, 3.84, 21.48], [-1.63, 3.84, 19.92], [0.64, 3.92, 18.57], [2.77, 3.84, 28.93], [-1.62, 10.44, 27.65], [2.77, 3.85, 26.01], [-1.62, 10.44, 24.53], [2.77, 3.84, 22.99], [-1.62, 10.44, 21.42], [2.81, 3.8, 19.97], [-1.63, 10.46, 18.21], [4.97, 6.04, 28.93], [-6.02, 6.04, 27.65], [4.97, 6.05, 26.01], [-6.02, 6.05, 24.53], [4.96, 6.05, 22.99], [-6.02, 6.05, 21.48], [4.96, 6.05, 19.92], [-5.95, 5.98, 18.56], [0.58, 1.65, 28.93], [-3.82, 8.24, 27.65], [0.57, 1.65, 26.01], [-3.82, 8.24, 24.53], [0.57, 1.65, 22.99], [-3.82, 8.24, 21.42], [0.56, 1.65, 19.92], [-3.85, 8.24, 18.21]], "relaxed_positions_A": [[-0.0, 3.29, 6.91], [-1.65, 4.94, 8.38], [-3.29, 3.29, 10.04], [-1.65, 4.94, 11.7], [-3.31, 3.31, 13.27], [-1.64, 5.08, 15.02], [-3.17, 3.17, 16.53], [-0.0, 6.58, 6.91], [-1.65, 8.23, 8.38], [-3.29, 6.59, 10.04], [-1.65, 8.24, 11.7], [-3.21, 6.67, 13.43], [-1.64, 8.24, 16.04], [-3.77, 6.11, 16.89], [-3.3, 6.58, 6.91], [-4.94, 8.23, 8.38], [0.0, 0.0, 10.04], [1.65, 1.65, 11.7], [-6.57, 6.57, 13.28], [-4.8, 8.24, 15.03], [-0.12, 0.12, 16.54], [-3.3, 9.88, 6.91], [1.65, 4.94, 8.38], [0.0, 3.29, 10.04], [1.65, 4.94, 11.7], [0.02, 3.31, 13.28], [1.65, 4.94, 14.74], [-0.12, 3.18, 16.54], [3.29, 6.58, 6.91], [1.65, 8.23, 8.38], [0.0, 6.59, 10.04], [1.65, 8.24, 11.7], [-0.08, 6.67, 13.43], [1.52, 8.24, 15.02], [0.49, 6.11, 16.89], [3.29, 9.88, 6.91], [1.65, 11.53, 8.38], [0.0, 9.88, 10.04], [1.65, 11.53, 11.7], [-0.08, 9.8, 13.43], [-4.94, 4.94, 14.74], [0.49, 10.37, 16.89], [-0.0, 9.88, 6.91], [-1.65, 11.53, 8.38], [3.29, 3.29, 10.04], [4.94, 4.94, 11.7], [-3.21, 9.8, 13.43], [-1.64, 11.4, 15.02], [2.82, 3.78, 16.89], [-0.0, 13.17, 6.91], [4.94, 8.23, 8.38], [3.29, 6.59, 10.04], [-1.65, 1.65, 11.7], [3.28, 6.57, 13.28], [-1.64, 1.65, 14.84], [3.42, 6.71, 16.53], [-1.63, 8.23, 28.99], [0.56, 8.24, 27.71], [-1.63, 8.24, 26.07], [0.56, 8.24, 24.59], [-1.63, 8.24, 23.02], [0.56, 8.24, 21.48], [-1.63, 8.24, 19.86], [0.57, 8.24, 18.28], [0.57, 10.43, 28.99], [-3.83, 3.85, 27.71], [0.56, 10.44, 26.07], [-3.83, 3.85, 24.59], [0.56, 10.43, 23.05], [-3.83, 3.85, 21.52], [0.5, 10.38, 20.03], [-3.91, 3.93, 18.59], [-3.83, 6.04, 28.99], [-1.63, 6.04, 27.71], [-3.83, 6.04, 26.07], [-1.63, 6.04, 24.59], [-3.83, 6.05, 23.05], [-1.63, 6.05, 21.48], [-3.77, 6.1, 20.03], [-1.64, 6.03, 18.28], [0.57, 6.04, 28.99], [2.76, 6.04, 27.71], [0.56, 6.04, 26.07], [2.76, 6.04, 24.59], [0.56, 6.05, 23.05], [2.76, 6.04, 21.52], [0.5, 6.1, 20.03], [2.68, 5.96, 18.59], [2.76, 8.23, 28.99], [-1.63, 1.65, 27.71], [2.76, 8.24, 26.07], [-1.63, 1.65, 24.59], [2.77, 8.24, 23.03], [-1.63, 1.65, 21.47], [2.76, 8.24, 19.97], [-1.63, 1.65, 18.24], [-1.63, 3.84, 28.99], [0.56, 3.85, 27.71], [-1.63, 3.85, 26.07], [0.56, 3.85, 24.59], [-1.63, 3.84, 23.03], [0.56, 3.85, 21.52], [-1.63, 3.85, 19.97], [0.64, 3.92, 18.59], [2.76, 3.84, 28.99], [-1.63, 10.43, 27.71], [2.76, 3.85, 26.07], [-1.63, 10.44, 24.59], [2.76, 3.84, 23.05], [-1.63, 10.43, 21.48], [2.82, 3.79, 20.03], [-1.64, 10.45, 18.28], [4.96, 6.04, 28.99], [-6.02, 6.04, 27.71], [4.96, 6.04, 26.07], [-6.02, 6.04, 24.59], [4.96, 6.05, 23.03], [-6.02, 6.04, 21.52], [4.96, 6.04, 19.97], [-5.95, 5.97, 18.59], [0.57, 1.64, 28.99], [-3.83, 8.24, 27.71], [0.56, 1.65, 26.07], [-3.83, 8.24, 24.59], [0.56, 1.65, 23.03], [-3.82, 8.24, 21.48], [0.57, 1.65, 19.97], [-3.84, 8.24, 18.28]], "largest_force_eV_per_A": 0.079}, "run_times": ["structure search with the learned potential PET-MAD and D3 (128 atoms): 295 s on 16 vCPUs (AMD EPYC).", "r²SCAN+rVV10 relaxation of a slab in our DFT code, 3 runs (56 to 128 atoms): 25 to 320 s each on 16 vCPUs (AMD EPYC).", "r²SCAN+rVV10 single point of a slab in our DFT code, 3 runs (56 to 128 atoms): 20 to 372 s each on 16 vCPUs (AMD EPYC)."]}